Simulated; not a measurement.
{"formula": "Nb3Br8", "space_group": "R-3m", "property": "the optical frequencies, with the atoms that move in each", "method": {"name": "lattice dynamics at Γ, starting from the crystal as relaxed in r²SCANh", "program": "our DFT code", "as_run": ["Our DFT code calculated the vibrations at Γ from displacements in r²SCANh, for the relaxed crystal, in its magnetic order. The force constants come from a coarser k-mesh than usual, on which soft polar vibrations come out too soft."], "in_general": "The harmonic frequencies at the zone centre of the primitive cell are calculated in the ground state's own method and magnetic order, for a metal or an insulator. They leave out the longitudinal shift, anharmonicity and the rest of the zone, so they can't show that a crystal is stable. Against 15 or more crystals' measurements, r²SCAN's and HSE06's highest frequency was typically 2 or 3% off, more if soft. Our DFT code gives the force constants, or VASP the forces on displaced atoms, from which our own scripts take them. The scripts impose the crystal's symmetry and the acoustic sum rule, and find the modes."}, "notes": ["Our DFT code calculated the vibrations at Γ from displacements in r²SCANh, for the relaxed crystal, in its magnetic order. The force constants come from a coarser k-mesh than usual, on which soft polar vibrations come out too soft."], "caution": "Some of these results are doubtful; see the notes after them.", "values": {"lowest_optical_vibration_at_Γ_in_cm⁻¹": null, "highest_vibration_at_Γ_without_the_longitudinal_shift_in_cm⁻¹": null}, "structure": {"cell": {"a": 7.115, "c": 40.793}, "sites": [["Nb", "18h", 0.1335, 0.8665, 0.4152], ["Br", "6c", 0, 0, 0.2169], ["Br", "6c", 0, 0, 0.3667], ["Br", "18h", 0.1644, 0.8356, 0.9531], ["Br", "18h", 0.1653, 0.8347, 0.5417]], "relaxed_in": "r²SCANh", "starting_structure": "a measured one from the Crystallography Open Database"}, "notes_on_the_results": {"notes": ["This tool's values are printed only as calculated, and are too unsure to count as results. It has a soft vibration that may be polar, which may need a finer k-mesh than is used for a cell of this size.", "Optical vibrations at Γ in cm⁻¹, each with the element that has the largest share of its kinetic energy: 13 (×2, 69% Br), 28 (69% Br), 67 (×2, 99% Br), 67 (×2, 98% Br), 82 (×2, 90% Br), 86 (×2, 90% Br), 89 (73% Br), 90 (72% Br), 115 (×2, 87% Br), 116 (×2, 87% Br), 118 (97% Br), 119 (98% Br), 123 (99% Br), 124 (100% Br), 130 (×2, 88% Br), 130 (×2, 88% Br), 135 (99% Br), 136 (99% Br), 138 (93% Br), 138 (92% Br), 144 (×2, 93% Br), 144 (×2, 92% Br), 156 (×2, 88% Br), 157 (×2, 87% Br), 166 (×2, 93% Br), 167 (×2, 93% Br), 170 (97% Br), 170 (97% Br), 198 (90% Br), 199 (×2, 56% Nb), 199 (×2, 56% Nb), 200 (89% Br), 215 (72% Nb), 215 (72% Nb), 248 (×2, 79% Nb), 250 (×2, 79% Nb), 278 (×2, 71% Nb), 280 (83% Nb), 280 (×2, 70% Nb), 280 (85% Nb), 304 (63% Nb), 308 (61% Nb). In a polar crystal these are the transverse frequencies.", "The lowest frequency is too near zero to tell whether the crystal would distort, since for such a vibration a real one under 20 cm⁻¹ can't be told from an imaginary one.", "Each element's frequency in cm⁻¹, if one of its atoms moved in every primitive cell, all in step, with the other atoms held, as a root mean square over sites and directions: Nb 221 and Br 146. The root mean square of all the frequencies at Γ, with the three acoustic ones as zero, is 170 cm⁻¹."]}, "run_times": {"this_calculation": ["Our DFT code, r²SCANh finite-difference Γ-point phonons with their ground state (22 atoms, 16 k-points, spin-polarised): 2.2 h on 32 vCPUs (AMD EPYC)."]}}